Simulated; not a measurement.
{"series": "Capture at the levels of Ta_Si in β-Si₃N₄", "what_changes": "the charge", "about": "These values are gathered from the members' own records, and the series may have further members that aren't given here. A pair of members is compared in the methods that have both. The methods disagree on it if two put it in opposite orders, each by more than any stated margin, and it's otherwise too close to tell if one is within that margin. Signs are counted likewise. A percentage is null where the mean size is within the margin. Agreement between methods doesn't show that they're right.", "quantities": [{"quantity": "the level above the valence band, in eV"}, {"quantity": "the mean of the two charges' relaxation energies, in eV", "methods_and_checks": ["DFT, in supercells of 120 to 224 sites, with the screened hybrid HSE06, r²SCAN with 1/ε∞ of exact exchange (DD-r²SCAN), the middle-range hybrid HISS and plain r²SCAN. Each has its own band edges and its own curves, along the line between the two charges' minima. A small v is a vacancy. These missed their lab check: 20 in HSE06, mostly in GaN, were too large by 0.17 eV on average (53% of their mean), as an offset and not a factor, though changes within a host were good to 28%."], "members": [{"member": "(+1/0)", "HSE06": 0.74, "DD-r²SCAN": 0.77, "r²SCAN": 0.73}, {"member": "(0/-1)", "note": "Its own record has further notes.", "HSE06": 1.1, "DD-r²SCAN": 1.15, "HISS": 1.13, "r²SCAN": 1.09}, {"member": "(-1/-2)", "note": "Its own record has further notes.", "DD-r²SCAN": 0.79, "HISS": 0.81, "r²SCAN": 0.73}, {"member": "(-2/-3)", "note": "Its own record has further notes.", "HSE06": 1.48, "DD-r²SCAN": 1.58, "HISS": 1.6, "r²SCAN": 1.43}]}, {"quantity": "the classical barrier to capturing an electron, in eV, where the level is in the gap and the curves give one under 2.5", "methods_and_checks": ["DFT, in supercells of 120 to 224 sites, with the screened hybrid HSE06, r²SCAN with 1/ε∞ of exact exchange (DD-r²SCAN), the middle-range hybrid HISS and plain r²SCAN. Each has its own band edges and its own curves, along the line between the two charges' minima. A small v is a vacancy. These missed their lab check: half of 16 in HSE06 were 0.12 to 2.3 eV where the measured activation energy is under 0.09, so a high one doesn't show that the real capture is slow."], "members": [{"member": "(+1/0)"}, {"member": "(0/-1)", "note": "Its own record has further notes.", "r²SCAN": 0.05}, {"member": "(-1/-2)", "note": "Its own record has further notes.", "HSE06": 0.0, "DD-r²SCAN": 0.08, "HISS": 0.01, "r²SCAN": 0.02}, {"member": "(-2/-3)", "note": "Its own record has further notes."}]}, {"quantity": "the classical barrier to capturing a hole, in eV, where the level is in the gap and the curves give one under 2.5", "methods_and_checks": ["DFT, in supercells of 120 to 224 sites, with the screened hybrid HSE06, r²SCAN with 1/ε∞ of exact exchange (DD-r²SCAN), the middle-range hybrid HISS and plain r²SCAN. Each has its own band edges and its own curves, along the line between the two charges' minima. A small v is a vacancy. These missed their lab check: half of 16 in HSE06 were 0.12 to 2.3 eV where the measured activation energy is under 0.09, so a high one doesn't show that the real capture is slow."], "members": [{"member": "(+1/0)"}, {"member": "(0/-1)", "note": "Its own record has further notes. HSE06's and r²SCAN's rest on an extended curve."}, {"member": "(-1/-2)", "note": "Its own record has further notes. HSE06's is over 2.5."}, {"member": "(-2/-3)", "note": "Its own record has further notes. HSE06's is over 2.5."}]}]}